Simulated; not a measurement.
{"material": "amorphous Ga₀.₆Ta₀.₄O₁.₉ on monolayer MoSe₂", "family": "amorphous insulators on monolayer channels", "design": {"channel": "MoSe2", "host": "Ga", "guest": "Ta", "share": 0.4, "nitrogen": 0}, "what": "one periodic stack of amorphous Ga₀.₆Ta₀.₄O₁.₉ and monolayer MoSe₂, with two interfaces", "formula": "Ga26Mo12Ta18H8O88Se24", "method": "A stack is periodic, with one perfect trigonal prismatic sheet of 12 formula units between the two faces of a film of the insulator. The film was melted and quenched alone by the learned potential PET-MAD, with every mass set to 25 u, and four hydrogens on each face, which extra anions balance (two H₂O in an oxide). Restraints kept it within 21 Å, the anions apart, and each hydrogen on an anion near its face. That potential, with D3's dispersion, laid the sheet on the film and set the stack's height. Then r²SCAN+rVV10 relaxed its atoms for up to about eight steps at Γ, and r²SCAN at one other k-point lined up the sheet and the film's middle by the potentials at their atoms. The insulator's edges are medians over 6 cells of the glass alone, which PET-MAD quenched and r²SCAN relaxed. They are from PBE0 with 1/ε∞ of exact exchange, in one snapshot of PET-MAD's zero-point and 300 K vibrations. The sheet is cut from the 2H crystal, as r²SCAN+rVV10 relaxes that. Its edges are the free sheet's in HSE06, each moved as spin–orbit coupling moves r²SCAN's. The code is our DFT code, but for the crystal, the spin–orbit shifts and the glass's ε∞, which are VASP's.", "check_against_measurements": {"summary": "This method failed its check, against 20 barriers for holes by photoemission on MoS₂ and WS₂ of one or more layers. A change of insulator was 1.31 eV off (root mean square), where 0.5 was allowed and predicting no change gives 1.28. The values were 1.0 eV off, and the worst, one each of TiO₂ and ZnO, 2.5 eV. Three changes of channel on silica were 0.95 eV off, against 0.57. Six conduction edges by internal photoemission were from 0.4 eV too low to 1.4 eV too high. These figures are from before hydrogen was tethered to the anions in the melt. The channel's gap, which the barrier for electrons subtracts, is unchecked, as are the density, the permittivity and the bonds.", "properties": {}}, "caveats": ["The barriers rest on the dipoles of the film's faces, which the potential and the assumed amount of hydrogen set, and the standard errors leave that out. The potential feels no long-range field, and nothing keeps a film unpolarised. So a stack's barriers are for the film's middle, between faces whose own can differ by 2 eV. An insulator that is grown on a sheet may meet it quite differently, and its screening of the sheet's gap isn't included.", "A stack has a gap if r²SCAN gives it over 0.3 eV at its one k-point. The others are averaged in, and the mean is unsound if they are the majority.", "By our own rule, a cell is partly crystallised if its cations' strongest Bragg peak is over half a perfect crystal's. Glassy ones have 0.15 to 0.4 of it, and some lie between.", "The hybrid's gaps of these glasses can miss those of real films by about 2 eV either way. Silica's is 9.9 eV against a measured 8.9 (Afanas'ev and Stesmans, 2000).", "The quick quench leaves defects in some films, such as molecules of water, or silicon with under four anions."], "this_stack": {"electron_barrier_ev": 0.84, "hole_barrier_ev": 3.254, "r2scan_gap_at_one_k_point_ev": 1.999}, "mean_of_all_stacks": {"electron_barrier_ev": 0.911, "hole_barrier_ev": 3.182, "percent_with_a_gap": 100.0}, "partly_crystallised": false, "strongest_bragg_peak_of_the_cations": 0.192, "closest_pair_across_without_hydrogen": {"atoms": "Se–O", "angstrom": 2.97}, "hydrogens_on_no_anion": 0, "oxygens_with_two_or_more_hydrogens": 1, "quench_ps": 14.4, "structure_from_learned_potential": {"lattice_angstrom": [[11.46, 0.0, 0.0], [-5.73, 9.924, 0.0], [0.0, 0.0, 26.168]], "sites_fractional": [["Mo", 0.1655, 0.6492, 0.0511], ["Se", 0.8337, 0.317, 0.9884], ["Se", 0.832, 0.316, 0.1149], ["Mo", 0.3331, 0.9841, 0.0515], ["Se", 0.9995, 0.6484, 0.9875], ["Se", 0.9995, 0.6506, 0.1143], ["Mo", 0.1664, 0.1506, 0.0509], ["Se", 0.8332, 0.8164, 0.9868], ["Se", 0.834, 0.817, 0.1124], ["Mo", 0.3327, 0.4829, 0.0511], ["Se", 0.0008, 0.1518, 0.9876], ["Se", 0.999, 0.1484, 0.1142], ["Mo", 0.4989, 0.8159, 0.0505], ["Se", 0.1647, 0.4815, 0.9887], ["Se", 0.1662, 0.4835, 0.1147], ["Mo", 0.4995, 0.3167, 0.0513], ["Se", 0.1676, 0.9845, 0.9875], ["Se", 0.165, 0.9832, 0.1142], ["Mo", 0.6669, 0.6494, 0.0507], ["Se", 0.3336, 0.3173, 0.9879], ["Se", 0.3324, 0.3166, 0.1144], ["Mo", 0.8341, 0.9839, 0.0502], ["Se", 0.4999, 0.6489, 0.9881], ["Se", 0.5003, 0.6507, 0.1141], ["Mo", 0.6665, 0.1505, 0.0512], ["Se", 0.3318, 0.8171, 0.9883], ["Se", 0.3329, 0.8162, 0.114], ["Mo", 0.8331, 0.4828, 0.0514], ["Se", 0.4996, 0.1504, 0.9881], ["Se", 0.5, 0.1504, 0.1147], ["Mo", 0.0002, 0.8165, 0.0502], ["Se", 0.6665, 0.4824, 0.9878], ["Se", 0.6664, 0.4835, 0.1144], ["Mo", 0.999, 0.3159, 0.0518], ["Se", 0.6659, 0.9833, 0.9876], ["Se", 0.6661, 0.982, 0.1132], ["Ga", 0.0844, 0.2702, 0.4361], ["O", 0.6376, 0.7477, 0.5329], ["O", 0.2684, 0.201, 0.5624], ["Ta", 0.8716, 0.1115, 0.5276], ["O", 0.6604, 0.4119, 0.5819], ["Ta", 0.3378, 0.2903, 0.7059], ["Ga", 0.2042, 0.9503, 0.4228], ["O", 0.6982, 0.9116, 0.6828], ["O", 0.927, 0.9454, 0.7311], ["O", 0.4755, 0.324, 0.4856], ["O", 0.9812, 0.5667, 0.4279], ["O", 0.3283, 0.6449, 0.9032], ["Ga", 0.1316, 0.6344, 0.3842], ["O", 0.7478, 0.813, 0.4235], ["O", 0.1882, 0.7993, 0.2511], ["Ga", 0.8145, 0.5045, 0.5414], ["O", 0.8748, 0.3153, 0.3877], ["O", 0.9735, 0.5995, 0.7507], ["O", 0.1535, 0.3871, 0.3818], ["O", 0.4572, 0.5515, 0.8281], ["Ga", 0.3495, 0.5186, 0.3952], ["O", 0.0309, 0.2408, 0.5757], ["O", 0.7485, 0.6727, 0.7248], ["O", 0.6748, 0.6484, 0.6333], ["O", 0.0154, 0.1152, 0.3984], ["O", 0.9695, 0.4815, 0.5338], ["O", 0.4927, 0.8743, 0.5121], ["O", 0.5849, 0.2597, 0.3921], ["Ga", 0.2967, 0.5263, 0.8518], ["Ta", 0.7338, 0.0532, 0.6349], ["O", 0.256, 0.5213, 0.5369], ["O", 0.2726, 0.4128, 0.6784], ["Ga", 0.8361, 0.9595, 0.7893], ["O", 0.2373, 0.3211, 0.4725], ["O", 0.224, 0.8128, 0.3979], ["O", 0.198, 0.271, 0.7639], ["Ta", 0.7159, 0.2671, 0.3492], ["O", 0.5145, 0.8425, 0.4157], ["O", 0.7137, 0.5387, 0.4022], ["O", 0.1305, 0.4774, 0.6293], ["O", 0.1929, 0.067, 0.468], ["O", 0.4943, 0.9587, 0.225], ["O", 0.6898, 0.1513, 0.8792], ["O", 0.8978, 0.6144, 0.6089], ["O", 0.3996, 0.8542, 0.3234], ["Ta", 0.7844, 0.8065, 0.6793], ["Ga", 0.093, 0.0034, 0.6984], ["O", 0.9774, 0.0659, 0.8316], ["O", 0.1137, 0.8996, 0.5637], ["Ga", 0.625, 0.3866, 0.4455], ["O", 0.199, 0.3458, 0.8702], ["Ta", 0.1497, 0.6769, 0.7719], ["O", 0.4779, 0.415, 0.7423], ["O", 0.8083, 0.9851, 0.5904], ["O", 0.7622, 0.4182, 0.3115], ["O", 0.1962, 0.2105, 0.2993], ["O", 0.2652, 0.1195, 0.8374], ["Ta", 0.6191, 0.8068, 0.4695], ["O", 0.7021, 0.5303, 0.8053], ["O", 0.7484, 0.0576, 0.78], ["Ta", 0.074, 0.2913, 0.6411], ["Ga", 0.6653, 0.5045, 0.3334], ["Ga", 0.0305, 0.3887, 0.3356], ["Ta", 0.0603, 0.7878, 0.6191], ["Ta", 0.1587, 0.1994, 0.828], ["O", 0.9763, 0.0352, 0.5126], ["Ta", 0.3475, 0.8122, 0.4586], ["O", 0.1356, 0.8735, 0.6813], ["O", 0.9572, 0.2719, 0.4786], ["Ga", 0.7849, 0.8386, 0.2851], ["Ga", 0.3664, 0.4728, 0.5056], ["O", 0.0355, 0.6489, 0.8502], ["O", 0.8069, 0.0885, 0.219], ["Ta", 0.362, 0.9336, 0.2717], ["Ga", 0.0253, 0.1353, 0.3252], ["O", 0.4587, 0.6141, 0.3429], ["O", 0.9223, 0.9477, 0.3285], ["O", 0.5, 0.0962, 0.7898], ["Ga", 0.658, 0.0131, 0.2577], ["O", 0.783, 0.3315, 0.79], ["O", 0.135, 0.1664, 0.666], ["O", 0.27, 0.628, 0.4189], ["O", 0.003, 0.8347, 0.4163], ["Ga", 0.7884, 0.4806, 0.7569], ["O", 0.1938, 0.5634, 0.807], ["Ta", 0.3473, 0.6065, 0.6823], ["Ga", 0.9082, 0.3988, 0.4597], ["O", 0.5091, 0.3876, 0.3023], ["Ga", 0.544, 0.0251, 0.5545], ["Ga", 0.9172, 0.9289, 0.4013], ["O", 0.3627, 0.9778, 0.4613], ["O", 0.7608, 0.6652, 0.2966], ["O", 0.2111, 0.717, 0.5083], ["O", 0.5522, 0.9895, 0.6241], ["O", 0.2501, 0.6826, 0.7121], ["O", 0.4358, 0.6766, 0.6216], ["O", 0.8944, 0.2106, 0.6655], ["O", 0.371, 0.0977, 0.2873], ["Ga", 0.1345, 0.0496, 0.5332], ["O", 0.3755, 0.3564, 0.3878], ["Ga", 0.506, 0.7866, 0.347], ["O", 0.4723, 0.1341, 0.5576], ["Ta", 0.1461, 0.58, 0.5609], ["O", 0.6476, 0.8736, 0.2994], ["O", 0.7405, 0.0004, 0.4809], ["O", 0.7377, 0.1486, 0.5643], ["Ga", 0.8842, 0.6592, 0.4384], ["Ga", 0.3199, 0.0396, 0.7887], ["O", 0.1787, 0.7192, 0.6088], ["O", 0.2958, 0.1081, 0.3828], ["O", 0.7458, 0.3662, 0.4846], ["O", 0.9562, 0.2351, 0.2995], ["Ga", 0.7259, 0.512, 0.6421], ["O", 0.8341, 0.8598, 0.2197], ["O", 0.4682, 0.6007, 0.4567], ["Ta", 0.5998, 0.6069, 0.7828], ["O", 0.2742, 0.1051, 0.7305], ["O", 0.7176, 0.4156, 0.6953], ["O", 0.4311, 0.2904, 0.6448], ["O", 0.4851, 0.6462, 0.726], ["O", 0.6439, 0.1169, 0.3082], ["Ga", 0.5536, 0.6397, 0.5861], ["Ta", 0.6773, 0.1563, 0.8078], ["O", 0.9366, 0.8657, 0.6397], ["O", 0.7039, 0.7892, 0.8046], ["O", 0.8208, 0.6357, 0.5018], ["Ta", 0.3542, 0.2362, 0.3275], ["Ta", 0.4535, 0.2818, 0.5716], ["O", 0.0838, 0.5605, 0.3215], ["Ga", 0.3242, 0.2313, 0.4431], ["O", 0.2278, 0.857, 0.7907], ["O", 0.4591, 0.4671, 0.5617], ["H", 0.1408, 0.7103, 0.2673], ["H", 0.7988, 0.6462, 0.2669], ["H", 0.876, 0.1611, 0.2398], ["H", 0.8434, 0.9449, 0.2085], ["H", 0.9499, 0.6452, 0.8453], ["H", 0.6769, 0.0842, 0.9043], ["H", 0.4082, 0.7279, 0.8945], ["H", 0.0137, 0.5628, 0.8647]]}, "structure_after_r2scan": {"lattice_angstrom": [[11.46, 0.0, 0.0], [-5.73, 9.924, 0.0], [0.0, 0.0, 26.168]], "sites_fractional": [["Mo", 0.1495, 0.6231, 0.052], ["Se", 0.8171, 0.2906, 0.9889], ["Se", 0.8161, 0.2907, 0.1158], ["Mo", 0.3166, 0.9582, 0.0528], ["Se", 0.9833, 0.6226, 0.988], ["Se", 0.9829, 0.624, 0.1153], ["Mo", 0.1499, 0.1234, 0.0515], ["Se", 0.8169, 0.7898, 0.9871], ["Se", 0.8154, 0.7879, 0.1136], ["Mo", 0.3159, 0.4566, 0.0515], ["Se", 0.9839, 0.1245, 0.9879], ["Se", 0.9831, 0.122, 0.1151], ["Mo", 0.4826, 0.7897, 0.0515], ["Se", 0.1476, 0.4554, 0.9888], ["Se", 0.15, 0.4567, 0.1157], ["Mo", 0.4833, 0.2903, 0.0517], ["Se", 0.1511, 0.9575, 0.9882], ["Se", 0.1481, 0.9565, 0.1155], ["Mo", 0.6493, 0.6229, 0.0506], ["Se", 0.3168, 0.2901, 0.988], ["Se", 0.3163, 0.2902, 0.1151], ["Mo", 0.8171, 0.9563, 0.051], ["Se", 0.4818, 0.6229, 0.9876], ["Se", 0.4835, 0.6233, 0.1147], ["Mo", 0.6498, 0.1239, 0.0522], ["Se", 0.3156, 0.7926, 0.9896], ["Se", 0.3167, 0.7899, 0.1156], ["Mo", 0.8164, 0.4569, 0.0518], ["Se", 0.4829, 0.1233, 0.9886], ["Se", 0.4838, 0.1252, 0.1159], ["Mo", 0.9833, 0.79, 0.0511], ["Se", 0.6497, 0.4557, 0.9877], ["Se", 0.6497, 0.4578, 0.115], ["Mo", 0.9827, 0.2895, 0.0524], ["Se", 0.6497, 0.9573, 0.9881], ["Se", 0.65, 0.9553, 0.1146], ["Ga", 0.0865, 0.2786, 0.4367], ["O", 0.6354, 0.7531, 0.5348], ["O", 0.27, 0.2079, 0.563], ["Ta", 0.8715, 0.118, 0.5267], ["O", 0.6618, 0.4171, 0.5821], ["Ta", 0.3379, 0.2993, 0.7055], ["Ga", 0.2073, 0.9582, 0.4234], ["O", 0.6993, 0.9127, 0.6809], ["O", 0.9312, 0.9505, 0.7299], ["O", 0.4775, 0.3315, 0.4861], ["O", 0.983, 0.5762, 0.4272], ["O", 0.2853, 0.6327, 0.8961], ["Ga", 0.1331, 0.6423, 0.3834], ["O", 0.7529, 0.8165, 0.4258], ["O", 0.19, 0.8055, 0.2518], ["Ga", 0.8153, 0.5119, 0.5413], ["O", 0.8762, 0.3262, 0.387], ["O", 0.9833, 0.6079, 0.7557], ["O", 0.1567, 0.3959, 0.3823], ["O", 0.4682, 0.5607, 0.8324], ["Ga", 0.3538, 0.5254, 0.3946], ["O", 0.0331, 0.244, 0.5754], ["O", 0.7545, 0.6727, 0.7256], ["O", 0.671, 0.6474, 0.6356], ["O", 0.0188, 0.1241, 0.3992], ["O", 0.9717, 0.4908, 0.5313], ["O", 0.4945, 0.8803, 0.5111], ["O", 0.5835, 0.2681, 0.3907], ["Ga", 0.2987, 0.5249, 0.8473], ["Ta", 0.7332, 0.0547, 0.6341], ["O", 0.2608, 0.5324, 0.5363], ["O", 0.268, 0.4217, 0.6802], ["Ga", 0.8424, 0.9672, 0.7891], ["O", 0.2383, 0.3276, 0.4733], ["O", 0.2257, 0.8208, 0.3971], ["O", 0.1972, 0.269, 0.7633], ["Ta", 0.7169, 0.2772, 0.3484], ["O", 0.5207, 0.8481, 0.4155], ["O", 0.7161, 0.5474, 0.4011], ["O", 0.1183, 0.4782, 0.6257], ["O", 0.2001, 0.0738, 0.4701], ["O", 0.4944, 0.9643, 0.2255], ["O", 0.687, 0.1439, 0.878], ["O", 0.8983, 0.6174, 0.6078], ["O", 0.4031, 0.8584, 0.3235], ["Ta", 0.7864, 0.8079, 0.6812], ["Ga", 0.0999, 0.0146, 0.6989], ["O", 0.9827, 0.0677, 0.8317], ["O", 0.111, 0.9061, 0.5633], ["Ga", 0.6256, 0.395, 0.4445], ["O", 0.2049, 0.3481, 0.8683], ["Ta", 0.1625, 0.6837, 0.7715], ["O", 0.4763, 0.4241, 0.7424], ["O", 0.811, 0.9918, 0.5884], ["O", 0.7619, 0.4276, 0.3107], ["O", 0.1985, 0.2181, 0.3001], ["O", 0.2734, 0.1227, 0.8344], ["Ta", 0.6211, 0.81, 0.4704], ["O", 0.7015, 0.529, 0.8056], ["O", 0.7584, 0.067, 0.7777], ["Ta", 0.0722, 0.298, 0.6408], ["Ga", 0.6657, 0.5154, 0.3322], ["Ga", 0.0322, 0.3949, 0.3359], ["Ta", 0.059, 0.7935, 0.6183], ["Ta", 0.1639, 0.1997, 0.8277], ["O", 0.9793, 0.0453, 0.5097], ["Ta", 0.3514, 0.8192, 0.4568], ["O", 0.1322, 0.8792, 0.6806], ["O", 0.9571, 0.2797, 0.478], ["Ga", 0.7927, 0.8512, 0.2833], ["Ga", 0.3683, 0.4792, 0.506], ["O", 0.0936, 0.663, 0.8532], ["O", 0.8074, 0.0984, 0.218], ["Ta", 0.3634, 0.9382, 0.2724], ["Ga", 0.0273, 0.1406, 0.3259], ["O", 0.4683, 0.6224, 0.3436], ["O", 0.9228, 0.9537, 0.3307], ["O", 0.5134, 0.1087, 0.7852], ["Ga", 0.6594, 0.0221, 0.2567], ["O", 0.7953, 0.3417, 0.7925], ["O", 0.1369, 0.1738, 0.6653], ["O", 0.2746, 0.6379, 0.4164], ["O", 0.0068, 0.8439, 0.4172], ["Ga", 0.7971, 0.4878, 0.7587], ["O", 0.2222, 0.5649, 0.7923], ["Ta", 0.3534, 0.6167, 0.6873], ["Ga", 0.9094, 0.408, 0.4591], ["O", 0.5088, 0.3958, 0.3022], ["Ga", 0.5439, 0.0302, 0.5538], ["Ga", 0.9204, 0.9384, 0.4033], ["O", 0.3699, 0.9867, 0.4586], ["O", 0.7605, 0.6742, 0.2941], ["O", 0.2132, 0.7255, 0.506], ["O", 0.5514, 0.9904, 0.6225], ["O", 0.2546, 0.6995, 0.7071], ["O", 0.4349, 0.678, 0.625], ["O", 0.8919, 0.2136, 0.6644], ["O", 0.3736, 0.1029, 0.2896], ["Ga", 0.134, 0.0582, 0.5338], ["O", 0.3804, 0.3654, 0.3887], ["Ga", 0.5133, 0.7948, 0.3463], ["O", 0.4736, 0.1403, 0.5585], ["Ta", 0.1476, 0.5884, 0.5598], ["O", 0.6527, 0.8825, 0.2981], ["O", 0.7416, 0.0052, 0.48], ["O", 0.7379, 0.1541, 0.5632], ["Ga", 0.8852, 0.6683, 0.4378], ["Ga", 0.3332, 0.0483, 0.7857], ["O", 0.1804, 0.7282, 0.6064], ["O", 0.2933, 0.1167, 0.3837], ["O", 0.746, 0.374, 0.4836], ["O", 0.9581, 0.2404, 0.3005], ["Ga", 0.7276, 0.5156, 0.643], ["O", 0.8634, 0.8886, 0.2212], ["O", 0.4694, 0.6075, 0.4571], ["Ta", 0.6053, 0.6123, 0.7849], ["O", 0.2831, 0.1137, 0.728], ["O", 0.7296, 0.4233, 0.6961], ["O", 0.4344, 0.3029, 0.6446], ["O", 0.4948, 0.6581, 0.7295], ["O", 0.647, 0.1257, 0.3082], ["Ga", 0.5528, 0.6446, 0.5884], ["Ta", 0.6868, 0.1641, 0.807], ["O", 0.9283, 0.8602, 0.6374], ["O", 0.7118, 0.7964, 0.8033], ["O", 0.8201, 0.6418, 0.5011], ["Ta", 0.3565, 0.242, 0.3273], ["Ta", 0.4554, 0.2891, 0.5715], ["O", 0.0855, 0.5664, 0.3209], ["Ga", 0.3256, 0.2386, 0.4435], ["O", 0.2502, 0.8659, 0.7876], ["O", 0.4607, 0.4736, 0.5619], ["H", 0.1438, 0.7145, 0.2661], ["H", 0.8041, 0.6557, 0.266], ["H", 0.8779, 0.1715, 0.2381], ["H", 0.86, 0.9668, 0.2085], ["H", 0.0013, 0.6009, 0.8621], ["H", 0.6775, 0.077, 0.9027], ["H", 0.3625, 0.7222, 0.8969], ["H", 0.1522, 0.6442, 0.8758]]}, "definitions": "The barrier for holes is the channel's valence edge less the insulator's, and that for electrons is the insulator's conduction edge less the channel's. By our own rule, the glass's valence edge passes over one filled level for every 20 anions, which in oxides usually puts it 0.2 to 0.7 eV under the highest, and with nitrogen can put it further. Its conduction edge passes over up to as many empty levels that are spread over fewer than ten atoms.", "run_times": ["r²SCAN and HSE06 on the channel in our DFT code, 2 runs (3 to 12 atoms): 10 to 58 s each on 16 vCPUs (AMD EPYC).", "melt, quench and vibrations of the glass with PET-MAD, 6 runs (110 atoms): 1,133 to 1,298 s each on 4 vCPUs (Intel Xeon).", "r²SCAN relaxation of the glass in our DFT code, 6 runs (110 atoms): 248 to 396 s each on 16 vCPUs (AMD EPYC, Intel Xeon).", "levels of the glass in our DFT code, once with HSE06 and twice with dielectric-dependent PBE0, 6 runs (110 atoms): 344 to 570 s each on 16 vCPUs (AMD EPYC).", "melt and quench of the film with PET-MAD, 16 runs (140 atoms): 1,173 to 3,253 s each on 4 vCPUs (AMD EPYC, Intel Xeon).", "relaxation of the sheet on the film with PET-MAD and D3, 16 runs (176 atoms): 311 to 1,115 s each on 4 vCPUs (AMD EPYC, Intel Xeon).", "r²SCAN+rVV10 relaxation of the stack in our DFT code, 16 runs (176 atoms): 82 to 268 s each on 16 vCPUs (AMD EPYC, Intel Xeon)."]}